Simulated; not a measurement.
{"formula": "LaAuAl6", "space_group": "P4/mmm", "property": "Bader charges", "method": {"name": "r²SCAN, with Bader's analysis of the density", "program": "our DFT code", "known_error": "In our tests on over 100 crystals, our DFT code's and VASP's mean charges of an element differed by 0.01 e in the median, and by about 0.3 e at most, in perchlorates, where our DFT code's match a calculation with all the electrons."}, "notes": ["Sites are numbered by element in the order of the structure's list, and are given only where an element's atoms differ by 0.05 e or more.", "A Bader charge is not an oxidation state: in a salt it's usually smaller, and in an alloy it also counts how the atoms share the space.", "Our own script averages the atoms' charges, and gives any maximum of the density on a bond between two like atoms of a non-metal or metalloid to those atoms.", "Electrons between the atoms, as in an electride, count as an atom's unless the density has a maximum there.", "The values leave out spin–orbit coupling."], "structure": {"cell": {"a": 4.397, "c": 8.31}, "sites": [["La", "1a", 0, 0, 0], ["Au", "1b", 0, 0, 0.5], ["Al", "2h", 0.5, 0.5, 0.1517], ["Al", "4i", 0, 0.5, 0.3285]], "relaxed_in": "r²SCAN", "starting_structure": "a calculated one from the Alexandria database"}, "values": {"mean_charges_e": {"La": 1.38, "Au": -3.6, "Al": 0.47}, "charges_of_unlike_sites_e": {"Al1": -0.42, "Al2": 0.91}, "mean_basin_volumes_Å3": {"La": 23.8, "Au": 37.3, "Al": 16.0}, "electrons_outside_the_atoms_per_formula_unit": 0.59}, "ground_state": {"method": "r²SCAN", "program": "our DFT code", "energy_above_hull_meV_per_atom": 33, "magnetic_order": "none"}, "notes_on_the_results": {"notes": ["The density has maxima away from the nuclei, whose 0.59 electrons per formula unit belong to no atom.", "The basins leave out 2% of the cell, where the density is under 0.001 electrons per bohr³ or belongs to no atom."]}, "run_times": {"this_property": ["Our DFT code, r²SCAN single point with Bader charges (8 atoms, 512 k-points): 20 s on 4 vCPUs (AMD EPYC)."]}}